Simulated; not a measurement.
{"formula": "CuTe", "space_group": "Pmmn", "property": "band gap", "method": {"name": "HSE06, without phonons or spin–orbit coupling, but for the values that name the coupling", "program": "dft", "known_error": "In our tests HSE06 closed several narrow gaps, of up to 0.3 eV, and an optical one of 0.75 eV. A zero can also be false where the real crystal has a lower symmetry."}, "notes": ["The calculation keeps the crystal's symmetry, so it could miss a gap that needs orbitals or charges to order, or atoms to pair."], "values": {"band_gap_eV": 0.0, "band_gap_with_spin_orbit_eV": 0.0}, "structure": {"origin_choice": 2, "cell": {"a": 3.239, "b": 3.969, "c": 7.063}, "sites": [["Cu", "2a", 0.25, 0.25, 0.0349], ["Te", "2b", 0.25, 0.75, 0.2694]], "relaxed_in": "r²SCAN+rVV10", "starting_structure": "a measured one from the Crystallography Open Database"}, "ground_state": {"method": "r²SCAN+rVV10", "program": "dft", "energy_above_hull_meV_per_atom": 0, "band_gap_eV": 0.0, "band_gap_with_spin_orbit_eV": 0.0, "magnetic_order": "none"}, "notes_on_the_results": {"notes": ["When HSE06 is made self-consistent with spin–orbit coupling, there is still no gap."]}, "run_times": {"this_property": ["HSE06 single point with band energies (4 atoms, 216 k-points, bands at 5 k-points): 86 s on 16 vCPUs (Intel Xeon).", "HSE06 single point (4 atoms, 216 k-points): 15 s on 16 vCPUs (AMD EPYC).", "r²SCAN+SOC single point with band energies (4 atoms, 280 k-points, with a search for the band edges): 50 s on 16 vCPUs (AMD EPYC).", "HSE06+SOC single point with band energies (4 atoms, 216 k-points, bands at 1 k-point): 2.6 min on 16 vCPUs (AMD EPYC).", "r²SCAN single point, 2 runs (4 atoms): 3 s (108 k-points) and 33 s (2,310 k-points) on 4 vCPUs (Intel Xeon).", "r²SCAN single point with band energies (4 atoms, 480 k-points, bands at 380 k-points): 26 s on 4 vCPUs (Intel Xeon).", "Together these used 87 vCPU-minutes."]}}